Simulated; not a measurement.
{"formula": "Ca2Au3Sn5", "space_group": "Cmc2_1", "property": "electric field gradients and quadrupole couplings", "method": {"name": "r²SCAN", "program": "dft", "known_error": "These runs use's own PAW data, which differ from the ground state's."}, "notes": ["The gradients are for atoms at rest. Vzz is the tensor's principal value of largest size. A coupling is the size of eQVzz/h, for the isotope's tabulated quadrupole moment Q (Stone, IAEA, INDC(NDS)-0833, 2021). A site's number counts its element's sites in the structure's order.", "Spin–orbit coupling is left out, which can move the gradients at and beside Au and Sn. In our tests it moved some heavy elements' by next to nothing, and Bi's in Bi₂Se₃ by over half.", "The remaining notes are on the crystal's structure and ground state.", "r²SCAN puts grey tin, the reference for Sn, about 0.1 eV per atom too far below white tin, the metal (against the real difference in Mehl et al., arXiv:2010.07168). So a metal's formation energy can be about 0.1 eV too high for each Sn atom, as our fit to measured intermetallics also finds, with a wide scatter. That changes its energy above the hull only where elemental Sn is a competing phase."], "caution": "Some of these results are doubtful; see the notes after them.", "structure": {"cell": {"a": 4.53, "b": 27.44, "c": 7.802}, "sites": [["Ca", "4a", 0, 0.023, 0], ["Ca", "4a", 0, 0.3267, 0.0304], ["Au", "4a", 0, 0.1057, 0.7347], ["Au", "4a", 0, 0.2704, 0.5285], ["Au", "4a", 0, 0.4532, 0.7866], ["Sn", "4a", 0, 0.0985, 0.3678], ["Sn", "4a", 0, 0.206, 0.2354], ["Sn", "4a", 0, 0.2049, 0.8193], ["Sn", "4a", 0, 0.3808, 0.4951], ["Sn", "4a", 0, 0.4517, 0.1658]], "relaxed_in": "r²SCAN", "starting_structure": "a calculated one from the Alexandria database"}, "values": {"sites": {"Ca1": {"Vzz_1e21_V_per_m2": 0.65, "asymmetry": 0.06, "isotope": "43Ca", "quadrupole_coupling_size_MHz": 0.637, "highest_NQR_line_MHz": 0.136}, "Ca2": {"Vzz_1e21_V_per_m2": -1.33, "asymmetry": 0.99, "isotope": "43Ca", "quadrupole_coupling_size_MHz": 1.31, "highest_NQR_line_MHz": 0.251}, "Au1": {"Vzz_1e21_V_per_m2": 4.36, "asymmetry": 0.59, "Vzz_axis": "at 77° to its shortest bond (to Sn)", "isotope": "197Au", "quadrupole_coupling_size_MHz": 57.6, "highest_NQR_line_MHz": 30.5}, "Au2": {"Vzz_1e21_V_per_m2": 1.97, "asymmetry": 0.59, "Vzz_axis": "at 59° to its shortest bond (to Sn)", "isotope": "197Au", "quadrupole_coupling_size_MHz": 26.0, "highest_NQR_line_MHz": 13.8}, "Au3": {"Vzz_1e21_V_per_m2": 9.22, "asymmetry": 0.46, "Vzz_axis": "towards a neighbouring Sn", "isotope": "197Au", "quadrupole_coupling_size_MHz": 122, "highest_NQR_line_MHz": 63.1}, "Sn1": {"Vzz_1e21_V_per_m2": 21.0, "asymmetry": 0.33}, "Sn2": {"Vzz_1e21_V_per_m2": 7.35, "asymmetry": 0.52}, "Sn3": {"Vzz_1e21_V_per_m2": 7.42, "asymmetry": 0.89}, "Sn4": {"Vzz_1e21_V_per_m2": 8.58, "asymmetry": 0.42}, "Sn5": {"Vzz_1e21_V_per_m2": 6.86, "asymmetry": 0.21}}}, "ground_state": {"method": "r²SCAN", "program": "dft", "energy_above_hull_meV_per_atom": 68, "magnetic_order": "none"}, "notes_on_the_results": {"notes": ["At Au1, a coarser mesh of k-points changes the gradient by 5%.", "By Löwdin's projections in the DFT code, Au1's d orbitals hold 9.61 electrons, and dxy + dx²−y² − (dxz + dyz)/2 − dz² is −0.01, with z along the axis of Vzz; Au2's d orbitals hold 9.59 electrons, and dxy + dx²−y² − (dxz + dyz)/2 − dz² is −0.02, with z along the axis of Vzz; Au3's d orbitals hold 9.62 electrons, and dxy + dx²−y² − (dxz + dyz)/2 − dz² is 0.00, with z along the axis of Vzz. These counts move charge from anions to cations, so they compare only between sites with like neighbours, and to about 0.03 electron. A positive imbalance makes Vzz more positive, but uneven p orbitals, which aren't counted, often outweigh it.", "The gradient at Au1, Au2 and Au3 is less sure than the known error says. Those of linear gold(I) were 11 to 38% too small, and those of square-planar gold(III) up to 1.9 mm/s off, most of all where the measured one is near zero.", "At Ca1, Ca2, Sn1, Sn2, Sn3, Sn4 and Sn5, a coarser mesh of k-points may change the gradient by up to a quarter, or by 0.04 × 10²¹ V/m² where it is small.", "Where the asymmetry is near 1, Vzz's sign and axis say little."]}, "run_times": {"this_property": ["r²SCAN single point with electric field gradients (20 atoms, 450 k-points): 3.2 min on 16 vCPUs (Intel Xeon).", "r²SCAN single point with electric field gradients on a coarser k-mesh as a check (20 atoms, 288 k-points): 4.7 min on 4 vCPUs (Intel Xeon).", "r²SCAN single point (20 atoms, 288 k-points): 2.1 min on 16 vCPUs (Intel Xeon).", "Together these used 1.7 vCPU-hours."]}}